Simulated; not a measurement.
{"formula": "BaZn2As2", "space_group": "Pnma", "property": "self-trapping of a carrier as a small polaron", "of": {"carrier": "hole"}, "method": {"name": "r²SCAN supercell at one k-point, searched from several distortions in PBEsol, with the carrier's self-interaction avoided by taking its energy from an orbital of the distorted, neutral cell and its forces from a run with a twentieth of it", "program": "VASP 6.6.1, with our DFT code for the permittivities", "known_error": "In 34 cases in oxides and halides, of which only three were free holes, it agreed with measurement on whether a carrier traps itself."}, "notes": ["A starting distortion around a single atom was calculated for As and Zn, and for no other element. The valence-band top is mixed with Zn's 3d levels, which r²SCAN puts too high. That favours a free hole, so a hole that would trap itself may have been missed.", "Only a few of the crystal's bonds and sites were distorted, so a trap elsewhere isn't ruled out."], "caution": "The crystal's structure or ground state is in some doubt; see the notes after the results.", "values": {"trapping_energy_eV": 0.0}, "structure": {"cell": {"a": 10.032, "b": 4.246, "c": 10.874}, "sites": [["Ba", "4c", 0.247, 0.25, 0.3262], ["Zn", "4c", 0.048, 0.25, 0.6172], ["Zn", "4c", 0.099, 0.25, 0.0505], ["As", "4c", 0.3504, 0.25, 0.0399], ["As", "4c", 0.4788, 0.25, 0.6595]], "relaxed_in": "r²SCAN", "starting_structure": "a measured one from the Crystallography Open Database"}, "ground_state": {"method": "r²SCAN", "program": "our DFT code", "energy_above_hull_meV_per_atom": 0, "magnetic_order": "none"}, "notes_on_the_results": {"notes": ["The supercell has 60 atoms, and its images lie 10.0 Å apart. In that cell, at one mean-value k-point, away from Γ, VASP relaxed four starting distortions with PBEsol, in which none bound the hole, and then the likeliest of them with r²SCAN. In r²SCAN, at that k-point, the undistorted cell's highest filled orbital is 74% on As, 20% on Zn and 5% on Ba, counting only what lies within spheres about the atoms.", "No self-trapped hole was found. From the likeliest starting structure it spread too far to count as localised in both functionals, even when the forces that it exerts on the atoms were artificially increased. So the trapping energy is given as 0. A large polaron, wider than the cell, isn't ruled out.", "The remaining notes are on the crystal's structure and ground state.", "Learned potentials relaxed some other structures of this formula and put them higher, and DFT didn't calculate them, so one may still be lower.", "At its size, the gap in r²SCAN is typically 20 to 40% too narrow, by our tests, and can be under half the real one."]}, "run_times": {"this_property": ["Our DFT code, r²SCAN single point (20 atoms, 24 k-points): 17 s on 4 vCPUs (Intel Xeon 6975P-C).", "Our DFT code, r²SCAN DFPT permittivity and Born charges with their ground state (20 atoms, 20 k-points): 46 s on one H100 GPU.", "Our DFT code, r²SCAN DFPT Γ-point phonons with their ground state (20 atoms, 20 k-points): 24 min on 16 vCPUs (AMD EPYC)."]}}